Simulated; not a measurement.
{"formula": "Nb4VS8", "space_group": "P6_3/mmc", "property": "vacancy", "of": {"defect": "V vacancy", "charge": 0}, "method": {"name": "r²SCAN supercell, relaxed in a fixed cell", "program": "dft", "known_error": "In 25 pure metals the vacancy's energy was 0.3 eV from the measured one on average and up to 1.1 eV off; no alloy or metallic compound was checked, and of magnetic compounds only two oxides, whose O vacancies were 0.3 and 0.9 eV too high."}, "notes": ["It is in a ferromagnetic supercell of 78 atoms that repeats every 11.6 Å.", "In the compound the chemical potential of V is at most its element's, and wherever it is lower, the vacancy costs less by as much.", "The remaining notes are on the crystal's structure and ground state.", "Without a U, r²SCAN can turn an insulating sulfide or selenide with moments into a metal, as r²SCAN did GaV₄S₈ in our tests, though most such metals had no gap in HSE06 either.", "r²SCAN can give a metal moments that are too large, or that the real one lacks, and can choose the wrong order."], "caution": "The crystal's structure or ground state is in some doubt; see the notes after the results.", "values": {"formation_energy_with_its_atom_put_in_its_element_eV": 3.32, "the_same_with_no_atom_moved_eV": 3.4, "element_as": "bcc V (space group Im-3m)", "change_of_net_moment_muB": -2.3}, "structure": {"cell": {"a": 6.685, "c": 12.232}, "sites": [["Nb", "2b", 0, 0, 0.25], ["Nb", "6h", 0.4947, 0.9894, 0.25], ["V", "2a", 0, 0, 0], ["S", "4f", "1/3", "2/3", 0.1208], ["S", "12k", 0.1661, 0.3322, 0.6224]], "relaxed_in": "r²SCAN", "starting_structure": "a calculated one from the Materials Project"}, "ground_state": {"method": "r²SCAN", "program": "dft", "energy_above_hull_meV_per_atom": 0, "magnetic_order": "ferromagnetic", "kind_of_order_is_decided_in_this_method": false}, "notes_on_the_results": {"notes": ["Relaxing moves the nearest atoms: 6 S by 0.03 Å outwards.", "A learned potential (PET-OMat) gave DFT its first guess, and found no other low minimum by pushing the atoms around this vacancy.", "The remaining notes are on the crystal's structure and ground state.", "The magnetic order is undecided, since the lowest states are too close to rank with confidence."]}, "run_times": {"this_property": ["The learned potential PET-OMat, relaxations of a supercell with a vacancy (77 atoms, 1 defect position): 48 s on 16 vCPUs (AMD EPYC).", "r²SCAN relaxation in a fixed cell, 2 runs (16 k-points, spin-polarised): 54 s (78 atoms, 4 steps) and 73 s (77 atoms, 5 steps) on 16 vCPUs (AMD EPYC).", "r²SCAN single point, 4 runs (spin-polarised): from 13 s (26 atoms, 48 k-points) to 4.2 min (77 atoms, 5×5×5 k-mesh) on 16 vCPUs (AMD EPYC), summing to 6.1 min.", "Together these used 2.4 vCPU-hours.", "Its runs, timed or not, include those on the perfect crystal, but not any shared ones behind its element's energy."]}}